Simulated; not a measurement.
{"formula": "BaLaBiCuO5", "space_group": "P4mm", "property": "Bader charges", "method": {"name": "r²SCAN+U (U = 3 eV on Cu), with Bader's analysis of the density", "program": "our DFT code", "known_error": "In our tests on over 100 crystals, our DFT code's and VASP's mean charges of an element differed by 0.01 e in the median, and by about 0.3 e at most, in perchlorates, where our DFT code's match a calculation with all the electrons."}, "notes": ["Sites are numbered by element in the order of the structure's list, and are given only where an element's atoms differ by 0.05 e or more.", "A Bader charge is not an oxidation state: in a salt it's usually smaller, and in an alloy it also counts how the atoms share the space.", "Our own script averages the atoms' charges, and gives any maximum of the density on a bond between two like atoms of a non-metal or metalloid to those atoms.", "The values leave out spin–orbit coupling.", "The remaining notes are on the crystal's structure and ground state.", "In our tests on ten oxides and oxychlorides of divalent Cu, the gap in r²SCAN with a U missed measured ones by 0.4 eV on average, and was from 1.0 too narrow to 0.4 too wide.", "r²SCAN+U can choose the wrong magnetic order, or give one to a crystal that really has none.", "Where Cu is beyond divalent, the gap and the moments can be false: r²SCAN with a U gave both to LaCuO₃, whose films are paramagnetic metals (Wang et al., arXiv:2504.07369, 2025)."], "structure": {"cell": {"a": 4.001, "c": 9.112}, "sites": [["Ba", "1a", 0, 0, 0], ["La", "1a", 0, 0, 0.3963], ["Bi", "1b", 0.5, 0.5, 0.673], ["Cu", "1b", 0.5, 0.5, 0.1936], ["O", "1b", 0.5, 0.5, 0.9348], ["O", "2c", 0.5, 0, 0.2195], ["O", "2c", 0.5, 0, 0.5579]], "relaxed_in": "r²SCAN+U (U = 3 eV on Cu)", "starting_structure": "a calculated one from the Alexandria database"}, "values": {"mean_charges_e": {"Ba": 1.55, "La": 2.15, "Bi": 1.81, "Cu": 1.07, "O": -1.32}, "charges_of_unlike_sites_e": {"O1": -1.38, "O2": -1.29, "O3": -1.31}, "mean_basin_volumes_Å3": {"Ba": 24.8, "La": 17.5, "Bi": 22.0, "Cu": 10.8, "O": 14.1}}, "ground_state": {"method": "r²SCAN+U", "program": "our DFT code", "energy_above_hull_meV_per_atom": 83, "magnetic_order": "antiferromagnetic"}, "run_times": {"this_property": ["Our DFT code, r²SCAN+U single point with Bader charges (18 atoms, 147 k-points, spin-polarised): 47 s on 16 vCPUs (Intel Xeon)."]}}